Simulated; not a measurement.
{"formula": "InAl3As4", "space_group": "P-43m", "property": "core-level shift in X-ray photoemission", "of": {"line": "Al 2p", "reference": "aluminium, in space group 225"}, "method": {"name": "r²SCAN without spin–orbit coupling, with a core electron taken out of one atom in a supercell of 32 atoms, and the valence electrons relaxed (ΔSCF). Our own script subtracts the reference crystal's result", "program": "VASP 6.6.1, with our DFT code and pydefect 0.10.1 for a charged supercell's images", "known_error": "In our tests on 31 lines of mostly covalent crystals with a gap and no oxygen or halogen, it missed the measured shifts by 0.3 eV on average, usually too high, and by about 0.9 in diamond, AlN and ZnS, while in ionic oxides most shifts were about 1 eV too high."}, "notes": ["The hole leaves the supercell charged. The screening part includes a correction of +0.25 eV for its periodic images, with the electrons' permittivity of 9.0 that our DFT code gives in r²SCAN.", "Counted from the valence band's top, as the known error's measurements of such crystals are too, a shift tells as much of that top as of the atom's charge. Counted from the Fermi level, as most spectra are, the line would lie higher by up to that top's real distance from the conduction band. The top is r²SCAN's, whose error differs between kinds of state, so a small shift between two crystals with unlike tops may be the functional's.", "A positive shift is a higher binding energy than the reference's. The initial-state part is from the level's depth in the ground state, and the screening part is positive where the hole is screened less well than in the reference. Satellites, vibrations and surfaces are left out.", "The level's depth is from the crystal's own cell, and the screening part from two runs of the supercell with the same settings, with the hole and without. There the hole's atom is a species of its own, and the others may have softer PAW files.", "The reference was calculated at its measured structure.", "The remaining notes are on the crystal's structure and ground state.", "The gap in r²SCAN is typically 20 to 30% too narrow, by our tests."], "structure": {"cell": {"a": 5.78}, "sites": [["In", "1a", 0, 0, 0], ["Al", "3c", 0, 0.5, 0.5], ["As", "4e", 0.2606, 0.2606, 0.2606]], "relaxed_in": "r²SCAN", "starting_structure": "an ordered model of a disordered alloy, made by putting other elements into a structure from the Materials Project or the Crystallography Open Database and relaxing it with the learned potential PET-OMat"}, "values": {"binding_energy_from_the_valence_band_top_eV": 72.8, "binding_energy_shift_eV": 0.1, "initial_state_part_eV": -0.52, "screening_part_eV": 0.62, "counted_from": "the valence band's top", "reference_counted_from": "the Fermi level"}, "ground_state": {"method": "r²SCAN", "program": "our DFT code", "energy_above_hull_meV_per_atom": 11, "magnetic_order": "none"}, "run_times": {"this_property": ["Our DFT code, r²SCAN DFPT permittivity and Born charges with their ground state (8 atoms, 5×5×5 k-mesh, 5×5×5 k-mesh for the density and further k-points of its own for the field's response): 25 s on 4 vCPUs (AMD EPYC).", "pydefect, image-charge correction: 1 s on 4 vCPUs (AMD EPYC).", "Its runs, timed or not, include those on its reference."]}}